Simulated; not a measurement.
{"formula": "HfZr3Se6", "space_group": "C2/m", "property": "optical response and colour of a metal", "method": {"name": "r²SCAN", "program": "our DFT code", "known_error": "In our tests on 21 metals, its reflectance near 633 nm missed the measured one by 4 percentage points in the median, but by 19 to 28 in copper, TiN and AuAl₂, and in an earlier test by 38 in VN."}, "notes": ["The spectrum is that of independent particles, without local fields or spin–orbit coupling. The free electrons' damping isn't calculated, but taken as 0.1 eV. The transitions between bands are smeared by 0.1 eV, and their lifetimes, which would smooth peaks and dips, are left out.", "A reflectance is a flat surface's at normal incidence, and the colour is that of its mirror reflection in daylight. They and ε are means over polarisations. The film is free-standing and has that mean ε, and the sunlight is AM1.5G. The sphere is far smaller than the wavelength, and a value for a range is a mean over photon energy. The dip is the lowest clear local minimum from 390 to 750 nm, and its place is only rough.", "The lowest plasmon is taken as the first energy at which ε₁ rises through zero with an ε₂ under 2, or under 5 if that zero is sharp. The strongest peak of energy loss can lie far higher. Over 8 eV ε₁ often grazes zero, so the plasmon can be many eV wide, and another zero could have counted. Its energy hasn't been tested against measurement."], "structure": {"cell": {"a": 6.523, "b": 11.308, "c": 6.618, "beta": 108.9}, "sites": [["Hf", "2a", 0, 0, 0], ["Zr", "2d", 0, 0.5, 0.5], ["Zr", "4g", 0, 0.328, 0], ["Se", "4i", 0.242, 0, 0.7487], ["Se", "8j", 0.246, 0.1681, 0.2625]], "relaxed_in": "r²SCAN", "starting_structure": "a calculated one, made by putting other elements into a structure from the Materials Project or the Crystallography Open Database and relaxing it with the learned potential PET-OMat"}, "values": {"unscreened_plasma_energy_of_free_electrons_eV": 3.75, "least_unscreened_plasma_energy_over_polarisations_eV": 2.77, "polarisation_of_plasmon_and_onset": "in the direction in which the crystal conducts best", "lowest_plasmon_eV": 19.36, "interband_onset_eV": null, "reflectance_percent": {"450 nm": 25, "550 nm": 21, "633 nm": 31, "650 nm": 34}, "permittivity_at_633_nm": {"ε1": 0.12, "ε2": 4.8}, "dip_in_reflectance": {"wavelength_nm": 520, "reflectance_percent": 20}, "interband_ε2": {"0.5 eV": 5.1, "0.75 eV": 9.1, "1 eV": 28, "1.25 eV": 18, "1.5 eV": 7.9, "2 eV": 4.5, "3 eV": 4.0, "5 eV": 8.6}, "colour_CIELAB": {"L*": 55, "a*": 11, "b*": -2, "C*": 11}, "sunlight_absorbed_by_an_opaque_piece_percent": 55, "daylight_through_a_10_nm_film_percent": 64, "width_of_hyperbolic_range_eV": 0.18, "absorption_of_a_small_sphere_in_water_um2_per_um3": {"400 to 700 nm": 21, "700 to 1350 nm": 13}, "mean_interband_ε2_from_800_to_2500_nm": 15}, "ground_state": {"method": "r²SCAN", "program": "our DFT code", "energy_above_hull_meV_per_atom": 27, "magnetic_order": "none"}, "repeats": [{"of": "a metal's optical spectrum", "report": ["Where the record gives no value, any figure that this repeat has for it isn't a value either.", "Optical spectrum by independent particles, in VASP with r²SCAN, on the structure that r²SCAN relaxed in our DFT code, without local fields or spin–orbit coupling. It takes from our DFT code what the highest bands add to ε₁. The free electrons' damping isn't calculated, but taken as 0.1 eV. VASP smears the transitions by 0.25 eV, against 0.1 in our DFT code, so more of the lowest ones' absorption can show at 0.5 eV. VASP's usual k-meshes left some of the spectrum's values unsettled, so they are all from a denser run.", "The free electrons' plasma energy is 3.65 eV (4.1 at 46° from a, 3.9 along b and 2.7 at 27° from c). The plasmon is given for light polarised in the direction in which the crystal conducts best. That polarisation's ε₁ first rises through zero at 2.02 eV, but with an ε₂ of 4.1 that is too damped to count as a plasmon. With such a loss a zero counts only if its width is under a fifth of its energy, and this one's width is 0.80 eV. The lowest zero that is sharp, or has little loss, is the plasmon at 19.26 eV.", "The transitions between bands give a mean ε₂ of 17 at 0.5 eV, 22 at 1 eV, 4.7 at 2 eV, 4.4 at 3 eV and 8.6 at 5 eV. Up to 8 eV, it has peaks of 22 at 1.0 eV and 8.8 at 4.8 eV. For light polarised in the direction in which the crystal conducts best, their ε₂ is already over 1 at 0.3 eV, the lowest energy that is looked at, so no onset is given. A clear window, in which it stays under 1 just above the plasmon, is looked for only where the plasmon lies under 5 eV.", "At 633 nm (1.96 eV) the mean ε is 0.05 + 5.0i, which carries no surface plasmon at this wavelength, so that the quality −ε₁/ε₂ counts as 0, and a flat surface reflects 31%, as a mean over polarisations. By axis, ε is −1.0 + 4.7i nearly perpendicular to the bc plane, −0.15 + 4.7i along b and 1.3 + 5.7i at 4° from c. With the polarisation, the reflectance runs from 29 to 34%, a contrast of 5 points.", "It reflects 23% at 450 nm, 22% at 550 nm and 35% at 650 nm, with a dip to 22% at 525 nm. In daylight that is a lightness L* of 56, with a* = 9 (red is positive and green negative) and b* = 1 (yellow is positive and blue negative), for a chroma of 9.", "An opaque piece absorbs 56% of sunlight (AM1.5G), and a free film 10 nm thick, with its ε averaged over directions, would pass 63% of daylight.", "A sphere of it in water, far smaller than the wavelength, has a cross-section for absorption, in μm² for each μm³, of 21 from 400 to 700 nm and 12 from 700 to 1350 nm, as means over photon energy. Between 0.5 and 5 eV its most prominent peak is at 1.84 eV, where it is 31 and ε is −2.3 + 5.4i for the polarisation that absorbs most. The sphere's plasmon needs ε₁ near −3.5 and a small ε₂.", "From 800 to 2500 nm the transitions between bands give a mean ε₂ of 16. Within that range their ε₂ is 17 at 0.5 eV, 15 at 0.75 eV, 22 at 1 eV, 17 at 1.25 eV and 9.3 at 1.5 eV.", "From 6.62 eV to 7.36 eV, ε₁ is negative for one polarisation and positive for another, and that is the widest of several such stretches. But to count as hyperbolic it has to be larger in size than ε₂ in both, and no such range is 0.05 eV wide. Within that stretch it comes nearest at 7.06 eV, where ε is −1.4 + 7.2i at 26° from a and 0.40 + 6.9i at 45° from c.", "These values are from the mean of the spectra on several k-meshes, whose plasma energies are 3.6, 3.6 and 3.7 eV. The scatter of the plasma energy between VASP's k-meshes moves the following too much for them to count, so they are set aside: plasmonic quality −ε₁/ε₂ at 633 nm, 0.00."]}], "notes_on_the_results": {"notes": ["The free electrons' plasma energy is 3.75 eV (4.2 at 45° from a, 4.1 along b and 2.8 at 26° from c). The plasmon is given for light polarised in the direction in which the crystal conducts best. That polarisation's ε₁ first rises through zero at 2.03 eV, but with an ε₂ of 3.7 that is too damped to count as a plasmon. With such a loss a zero counts only if its width is under a fifth of its energy, and this one's width is 0.70 eV. The lowest zero that is sharp, or has little loss, is the plasmon at 19.36 eV.", "Up to 8 eV, the mean ε₂ of the transitions between bands has local peaks of 29 at 1.0 eV, 5.2 at 2.7 eV and 9.0 at 4.8 eV. For light polarised in the direction in which the crystal conducts best, the ε₂ of the transitions between bands is already over 1 at 0.3 eV, the lowest energy that is looked at, so no onset is given. A clear window, in which it stays under 1 just above the plasmon, is looked for only where the plasmon lies under 5 eV.", "At 633 nm, by axis, ε is −0.95 + 4.3i nearly perpendicular to the bc plane, 0.09 + 4.5i along b and 1.2 + 5.6i at 8° from c. Depending on the polarisation, the reflectance runs from 29 to 32%, a contrast of 3 points.", "Between 0.5 and 5 eV, a small sphere of it in water absorbs with its most prominent peak at 1.80 eV, where its cross-section for each volume is 33 μm² per μm³ and ε is −2.8 + 4.9i for the polarisation that absorbs most. The sphere's plasmon needs ε₁ near −3.5 and a small ε₂.", "From 0.63 eV to 0.81 eV the crystal is hyperbolic: ε₁ is negative for one polarisation and positive for another, and in both larger in size than ε₂. The loss matters least at 0.68 eV, where ε is −28 + 9.5i at 54° from a and 15 + 10i at 35° from c. Its lower end is set by the positive ε₁, and just beyond it ε is 7.9 + 7.9i at 34° from c. Its upper end is set by the negative ε₁, and just beyond it ε is −11 + 12i at 54° from c."]}, "run_times": {"this_property": ["Our DFT code, r²SCAN single point with independent-particle optics (10 atoms, 294 k-points, 165 bands, k·p interpolation between the k-points): 63 s on 16 vCPUs (AMD EPYC)."]}}